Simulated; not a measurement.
{"material": "ZrO2 with Ag on 6.25% of the cation sites and compensating vacancies on 4.69% of the O sites, stress-free", "wanted": "its permittivity, stiffness and piezoelectric constants", "series": ["Fluorite oxides with 2 Ag on cation sites and 3 anion vacancies, in a cell of 32 formula units, stress-free: the host changes", "ZrO2 with 2 X on cation sites and 3 anion vacancies, in a cell of 32 formula units, stress-free: the element X changes"], "method": "Plane-wave PAW DFT in our DFT code, at 0 K, in a neutral periodic cell of 32 formula units, Zr30Ag2O61, with a smooth cutoff centred at 570 eV (510 in HSE06). Structures were searched with the learned potential PET-MAD, and relaxed on the forces of r²SCAN+rVV10. The cations are in one fixed quasi-random arrangement. Vacancies and guest anions are on the lowest sites that a search of each stress-free phase found. The search for the tetragonal phase leans against forms in which Hf and Zr lose their eighth bond, so such a form can lie lower. The cell's edges are relaxed and its angles held, but for the monoclinic one. Values in r²SCAN, PBEsol, LDA and HSE06 are each relaxed again in that functional, on its own lattice. Gaps are between the last filled and the first empty level on four k-points that include Γ, after a search for lower electronic states. Optical permittivities and Born charges are by perturbation theory, on k-points that our DFT code refines. The ions' harmonic response, the stiffness and the Berry phases are by finite differences on the k-point (¼, ¼, ¼), and in HSE06 on those four points.", "definitions": "Permittivities are relative and at fixed strain, stiffnesses are at fixed field, and piezoelectric constants are the proper ones. All are those of one domain, with no part from moving walls, hopping defects or a change of phase. Axes 1, 2 and 3 are x, y and z, which lie along or near each cell's a, b and c. In the polar phase a is the long axis, and c points along the polarisation as counted from the fluorite structure. The tetragonal phase has a cell like the fluorite's, and its fourfold axis is that of its largest shift, which is usually a. d33f is along c, with the plane across it clamped. A mean is a third of the trace. The effective polar frequency is that at which one vibration with all the Born charges' strength would give the ions' part of the permittivity. The shifts are means along axis 3, for a field or a strain along it, and linearity is tested only there. Coordinations are Hoppe's effective ones.", "known_errors": ["Mean errors of r²SCAN+rVV10 against measurements at room temperature, with marks that were set beforehand: monoclinic and polar fluorites' static permittivity, 17% on 4 values (mark 25%); bulk yttria-stabilised zirconia's static permittivity, 21% on 4 values (mark 20%) and 44% on 1 change with doping, which misses; doped tetragonal and cubic films' static permittivity, 41% on 6 values (mark 25%), which misses; yttria-stabilised zirconia's optical permittivity, 9% on 1 value (mark 10%).", "For HfO2 and its alloys alone, the sizes were off by these amounts: static permittivity −31 to +145% (8 values).", "For ZrO2 and its alloys alone, the sizes were off by these amounts: static permittivity −11 to +27% (6 values); optical permittivity +9% (1 value).", "Laboratories differ by up to about half on these permittivities. Stiffnesses, piezoelectric constants, strained films and uncompensated vacancies weren't checked against measurements.", "Against denser k-meshes, in one or two doped cells, the semilocal permittivities, stiffnesses and e33 moved by 0.2% at most, and the shears' e by under 2%, but the one k-point splits tetragonal HfO2's two equal principal values by up to 6%.", "In 16 polar cells VASP, along our DFT code's patterns of shifts, differed on average by 2.9% in the ions' part of ε33, 3.7% in e33 and 0.6% in C33.", "In 3 doped hafnias, the standard deviation between two or three quasi-random arrangements was 0 to 2% in the monoclinic phase's mean static permittivity, 1 to 5% in the polar one's, 18 to 39% in the tetragonal one's and 7 to 43% in e33.", "In 5 doped zirconias, the standard deviation between two or three quasi-random arrangements was 0 to 1% in the monoclinic phase's mean static permittivity, 1 to 10% in the polar one's, 2 to 7% in the tetragonal one's and 3 to 32% in e33."], "doubts": ["Some of these results are doubtful; see the notes after them."], "phases": {"polar orthorhombic (Pca2₁)": {"not_found": "It relaxed to a structure nearer to the tetragonal phase. It ended 0.30 Å rms from the pure tetragonal phase, with 3 atoms over 0.7 Å from its sites, and 16% of the way to the antipolar phase."}, "tetragonal (P4₂/nmc)": {"mean_static_permittivity": {"r²SCAN+rVV10": 54.4, "r²SCAN": 32.5, "PBEsol": 66.0, "LDA": 38.3, "HSE06": 29.5}, "static_permittivity's_principal_values": {"r²SCAN+rVV10": [21.6, 49.1, 92.5], "r²SCAN": [26.3, 34.4, 36.7], "PBEsol": [23.2, 51.4, 123.4], "LDA": [23.7, 38.4, 52.7], "HSE06": [25.8, 29.9, 32.9]}, "mean_optical_permittivity": {"r²SCAN+rVV10": 5.05, "r²SCAN": 4.99, "PBEsol": 5.54, "LDA": 5.56, "HSE06": 4.63}, "Hill_bulk_and_shear_moduli_GPa": {"r²SCAN+rVV10": [156, 53]}, "gap_eV": {"r²SCAN+rVV10": 3.11, "r²SCAN": 3.33, "PBEsol": 2.7, "LDA": 2.56, "HSE06": 4.63}, "lattice_constants_A": {"r²SCAN+rVV10": [5.168, 5.107, 5.099], "r²SCAN": [5.194, 5.126, 5.125], "PBEsol": [5.147, 5.094, 5.086], "LDA": [5.084, 5.054, 5.05], "HSE06": [5.178, 5.112, 5.115]}, "share_of_Hf_and_Zr_with_eight_bonds_of_those_that_vacancies_allow": {"r²SCAN+rVV10": 0.85, "r²SCAN": 0.48, "PBEsol": 0.85, "LDA": 0.96, "HSE06": 0.48}, "what_explains_them_in_r²SCAN+rVV10": {"volume_per_cation_site_A3": 33.65, "density_g_per_cm3": 6.058, "by_element": {"Ag": {"coordination": 5.0, "bond_A": 2.384, "bader_charge_e": 0.66, "mean_born_charge_e": 1.3, "shift_against_O_pm_per_MV_per_cm": 0.36}, "Zr": {"coordination": 6.6, "bond_A": 2.148, "bader_charge_e": 2.69, "mean_born_charge_e": 5.4, "shift_against_O_pm_per_MV_per_cm": 2.76}, "O": {"coordination": 3.4, "bond_A": 2.154, "bader_charge_e": -1.34, "mean_born_charge_e": -2.7}}, "largest_shear_stress_that_the_held_shape_leaves_GPa": 1.4, "anions'_mean_tetragonal_shift_along_a_b_c_A": [0.23, 0.02, 0.02], "vacancies'_and_guest_anions'_sites": [{"what": "anion vacancy", "bonded_sites": ["Ag", "Zr", "Zr", "Zr"], "nearest_dopant_A": 2.1, "nearest_vacancy_A": 3.3}, {"what": "anion vacancy", "bonded_sites": ["Ag", "Zr", "Zr", "Zr"], "nearest_dopant_A": 2.1, "nearest_vacancy_A": 3.3}, {"what": "anion vacancy", "bonded_sites": ["Ag", "Zr", "Zr", "Zr"], "nearest_dopant_A": 2.1, "nearest_vacancy_A": 5.3}], "effective_polar_frequency_per_cm": 191, "ions'_part_of_the_permittivity_33": {"linear": 64.4, "between fields of ±1 MV/cm": 67.8}}}, "monoclinic (P2₁/c)": {"mean_static_permittivity": {"r²SCAN+rVV10": 19.0, "r²SCAN": 19.5, "PBEsol": 20.0, "LDA": 18.8, "HSE06": 18.8}, "static_permittivity's_principal_values": {"r²SCAN+rVV10": [16.2, 20.0, 20.9], "r²SCAN": [16.7, 20.5, 21.3], "PBEsol": [17.0, 20.9, 22.0], "LDA": [16.0, 19.6, 20.7], "HSE06": [16.4, 19.7, 20.4]}, "mean_optical_permittivity": {"r²SCAN+rVV10": 4.86, "r²SCAN": 4.83, "PBEsol": 5.3, "LDA": 5.3, "HSE06": 4.47}, "Hill_bulk_and_shear_moduli_GPa": {"r²SCAN+rVV10": [179, 81]}, "gap_eV": {"r²SCAN+rVV10": 2.65, "r²SCAN": 2.67, "PBEsol": 2.26, "LDA": 2.16, "HSE06": 3.86}, "lattice_constants_A": {"r²SCAN+rVV10": [5.32, 5.141, 5.216], "r²SCAN": [5.346, 5.161, 5.22], "PBEsol": [5.316, 5.138, 5.201], "LDA": [5.265, 5.096, 5.167], "HSE06": [5.335, 5.156, 5.2]}, "what_explains_them_in_r²SCAN+rVV10": {"angles_deg": [90.0, 90.0, 99.2], "volume_per_cation_site_A3": 35.21, "density_g_per_cm3": 5.789, "by_element": {"Ag": {"coordination": 3.6, "bond_A": 2.266, "bader_charge_e": 0.63, "mean_born_charge_e": 1.21, "shift_against_O_pm_per_MV_per_cm": 0.6}, "Zr": {"coordination": 6.5, "bond_A": 2.132, "bader_charge_e": 2.67, "mean_born_charge_e": 5.26, "shift_against_O_pm_per_MV_per_cm": 0.58}, "O": {"coordination": 3.3, "bond_A": 2.135, "bader_charge_e": -1.34, "mean_born_charge_e": -2.63}}, "largest_shear_stress_that_the_held_shape_leaves_GPa": 0.2, "vacancies'_and_guest_anions'_sites": [{"what": "anion vacancy", "bonded_sites": ["Ag", "Zr", "Zr"], "nearest_dopant_A": 2.1, "nearest_vacancy_A": 4.8}, {"what": "anion vacancy", "bonded_sites": ["Ag", "Zr", "Zr"], "nearest_dopant_A": 2.0, "nearest_vacancy_A": 2.9}, {"what": "anion vacancy", "bonded_sites": ["Ag", "Zr", "Zr"], "nearest_dopant_A": 2.1, "nearest_vacancy_A": 2.9}], "effective_polar_frequency_per_cm": 346, "ions'_part_of_the_permittivity_33": {"linear": 15.1, "between fields of ±1 MV/cm": 15.1}}}}, "changes": {"from": "ZrO2, stress-free", "the tetragonal phase's mean static permittivity": {"r²SCAN+rVV10": 5.7, "r²SCAN": -24.3, "PBEsol": 14.5, "LDA": -1.9, "HSE06": -22.8, "methods_agree_on_the_sign": "no"}, "the monoclinic phase's mean static permittivity": {"r²SCAN+rVV10": -0.8, "r²SCAN": -0.6, "PBEsol": -0.6, "LDA": -0.7, "HSE06": -0.4, "methods_agree_on_the_sign": "yes"}}, "r²SCAN+rVV10_structure_of_the_tetragonal_phase": {"cell_A": [[10.336, 0.0, 0.0], [0.0, 10.214, 0.0], [0.0, 0.0, 10.198]], "fractional_positions": {"Ag": "0.9939 0.9952 0.0394; 0.2535 0.5093 0.2225", "Zr": "0.0050 0.0022 0.5038; 0.0147 0.2681 0.2665; 0.0018 0.2449 0.7582; 0.9950 0.4906 0.9969; 0.9983 0.5026 0.5088; 0.9870 0.7453 0.2675; 0.0032 0.7586 0.7662; 0.2525 0.0138 0.2650; 0.2492 0.0018 0.7531; 0.2328 0.2363 0.9954; 0.2457 0.2595 0.5037; 0.2424 0.5022 0.7581; 0.2605 0.7591 0.9944; 0.2442 0.7458 0.4957; 0.4947 0.0084 0.0078; 0.4951 0.9964 0.5131; 0.5122 0.2454 0.2695; 0.4927 0.2584 0.7573; 0.5091 0.5190 0.9954; 0.4961 0.4995 0.4993; 0.4995 0.7414 0.2663; 0.4900 0.7475 0.7425; 0.7384 0.9854 0.2664; 0.7513 0.0049 0.7626; 0.7353 0.2591 0.9924; 0.7547 0.2461 0.5046; 0.7527 0.4961 0.2541; 0.7524 0.5081 0.7488; 0.7479 0.7630 0.9956; 0.7575 0.7570 0.5194", "O": "0.1317 0.1279 0.1430; 0.1104 0.1334 0.3889; 0.1497 0.1275 0.6314; 0.1093 0.1269 0.8766; 0.1157 0.3766 0.1189; 0.1381 0.3775 0.3853; 0.0977 0.3769 0.6305; 0.1371 0.3711 0.8730; 0.1091 0.6203 0.8948; 0.0940 0.6390 0.3980; 0.1468 0.6289 0.6398; 0.1237 0.7522 0.1310; 0.1384 0.8842 0.3672; 0.1006 0.8756 0.6221; 0.1534 0.8654 0.8639; 0.3915 0.1650 0.1297; 0.3599 0.1260 0.3879; 0.4013 0.1219 0.6373; 0.3518 0.1189 0.8819; 0.3883 0.3713 0.9121; 0.4008 0.3653 0.3865; 0.3468 0.3707 0.6454; 0.4026 0.6466 0.1139; 0.3602 0.6343 0.3817; 0.3916 0.6205 0.6247; 0.3606 0.6228 0.8703; 0.3300 0.9164 0.1085; 0.3925 0.8819 0.3709; 0.3523 0.8729 0.6232; 0.4042 0.8743 0.8758; 0.6632 0.1239 0.1319; 0.6087 0.1098 0.3850; 0.6505 0.1287 0.6342; 0.5942 0.1442 0.8873; 0.5842 0.3805 0.1299; 0.6532 0.3603 0.3745; 0.5969 0.3756 0.6276; 0.6387 0.3946 0.8768; 0.6610 0.6233 0.1195; 0.6012 0.6013 0.3629; 0.6417 0.6260 0.6217; 0.6087 0.6463 0.8725; 0.5865 0.8811 0.1424; 0.6387 0.8581 0.3893; 0.6058 0.8783 0.6402; 0.6462 0.9032 0.8989; 0.8591 0.1331 0.3498; 0.9006 0.1338 0.6165; 0.8466 0.1392 0.8754; 0.8560 0.3394 0.1322; 0.8957 0.3855 0.3800; 0.8461 0.3826 0.6246; 0.8875 0.3785 0.8740; 0.9175 0.5880 0.1535; 0.8433 0.6301 0.3861; 0.8951 0.6316 0.6387; 0.8549 0.6225 0.8910; 0.8449 0.8579 0.1480; 0.8869 0.8817 0.3916; 0.8559 0.8839 0.6372; 0.8872 0.8701 0.8802"}}, "notes_on_the_results": {"doubts": ["In r²SCAN and HSE06 the tetragonal cell has distorted with the cell's own period, and only 48% of the Hf and Zr that could have eight bonds keep them. That can halve its permittivity. The other methods are in a less distorted form.", "The methods disagree widely on the tetragonal phase's mean static permittivity: from 29.5 to 66.0."]}, "run_times": ["one phase's search with PET-MAD, and its r²SCAN+rVV10 relaxations in our DFT code, 6 runs (93 atoms): 1,444 to 10,394 s each on 8 vCPUs (AMD EPYC, Intel Xeon).", "r²SCAN+rVV10 relaxations and responses to fields and strains, for 2 phases, in our DFT code (93 atoms): 2,476 s on 16 vCPUs (AMD EPYC).", "the phases relaxed again in r²SCAN, in our DFT code, with steps from PET-MAD (93 atoms): 178 s on 8 vCPUs (AMD EPYC).", "r²SCAN relaxations and responses to fields and strains, for 2 phases, in our DFT code (93 atoms): 1,668 s on 16 vCPUs (Intel Xeon).", "the phases relaxed again in PBEsol, in our DFT code, with steps from PET-MAD (93 atoms): 127 s on 8 vCPUs (Intel Xeon).", "PBEsol relaxations and responses to fields and strains, for 2 phases, in our DFT code (93 atoms): 832 s on 16 vCPUs (Intel Xeon).", "the phases relaxed again in LDA, in our DFT code, with steps from PET-MAD (93 atoms): 93 s on 8 vCPUs (AMD EPYC).", "LDA relaxations and responses to fields and strains, for 2 phases, in our DFT code (93 atoms): 1,270 s on 16 vCPUs (Intel Xeon).", "HSE06 relaxations and responses to fields and strains, for 2 phases, in our DFT code (93 atoms): 11,076 s on 16 vCPUs (Intel Xeon)."]}